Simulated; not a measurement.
{"formula": "Cu2SnS3", "space_group": "Cc", "property": "relaxed structure and ground state", "method": {"name": "r²SCANh", "program": "dft", "in_general": "The crystal is relaxed with density functional theory in a plane-wave PAW code, using r²SCANh, a hybrid of r²SCAN with a tenth of exact exchange, with spin. DFT starts from a learned potential's guess (PET-MAD or PET-OMat) where that lies near the starting structure, and from the starting structure too where the guess goes far. A few collinear magnetic orders are tried wherever a moment survives, and the relaxation keeps the starting symmetry unless such an order lowers it. All this is at 0 K, for perfectly ordered crystals, without zero-point energy, spin–orbit coupling, a Hubbard U or long-range dispersion forces. Here r²SCAN relaxes each crystal first and searches its magnetic orders. r²SCANh then relaxes it again on a coarser k-mesh, and its energy is corrected to the usual mesh by the change that r²SCAN shows between the two. That leaves an error of about 2 meV per atom in an insulator, and up to 20 in a metal. Where both functionals give a crystal no moments and a gap of over 0.15 eV, and r²SCAN shows that the coarser mesh displaces its structure, that is corrected in the same way."}, "values": {"volume_Å3_per_atom": 19.96, "density_g_per_cm3": 4.74, "formation_energy_eV_per_atom": -0.454, "band_gap_eV": 0.55, "least_direct_gap_eV": 0.55, "magnetic_order": "none"}, "structure": {"cell": {"a": 6.639, "b": 11.503, "c": 6.658, "beta": 109.56}, "sites": [["Cu", "4a", 0, 0.0822, 0], ["Cu", "4a", 0.0105, 0.2483, 0.4993], ["Sn", "4a", 0.0227, 0.4074, 0.0172], ["S", "4a", 0.3745, 0.0881, 0.1205], ["S", "4a", 0.3776, 0.2586, 0.6341], ["S", "4a", 0.4039, 0.4153, 0.1339]], "relaxed_in": "r²SCANh", "starting_structure": "a measured one from the Crystallography Open Database", "before_relaxation": {"space_group": "Cc", "cell": {"a": 6.656, "b": 11.525, "c": 6.658, "beta": 109.51}, "sites": [["Cu", "4a", 0, 0.0832, 0], ["Cu", "4a", 0.0045, 0.2475, 0.4996], ["Sn", "4a", 0.007, 0.4147, 0.0023], ["S", "4a", 0.3563, 0.0905, 0.0967], ["S", "4a", 0.3751, 0.2679, 0.6327], ["S", "4a", 0.4043, 0.4104, 0.1094]]}}, "measured": ["Measured at an unlisted temperature: a = 6.656 Å, b = 11.525 Å, c = 6.658 Å and β = 109.51° (Kumar et al., Journal of Materials Chemistry A, 2021; COD 7246217). The relaxed volume is 0.5% smaller. In the measured cell, the relaxed fractional coordinates put every atom within 0.14 Å of its measured place."], "notes_on_the_results": {"notes": ["Relaxed Cu₂SnS₃: space group Cc, 12 atoms in the primitive cell, 19.96 Å³ per atom, 4.74 g/cm³", "Neighbours: Cu1 has 4 S (3 at 2.30 and 1 at 2.34 Å) [CuS₄ tetrahedron, angles 104 to 114°]. Cu2 has 4 S (1 at 2.29, 2 at 2.30 and 1 at 2.34 Å) [CuS₄ tetrahedron]. Sn has 4 S (1 at 2.38, 1 at 2.39 and 2 at 2.49 Å) [SnS₄ tetrahedron, angles 103 to 115°]. S1 has 2 Cu at 2.34 Å and 2 Sn at 2.49 Å. S2 has 3 Cu (1 at 2.29 and 2 at 2.30 Å) and 1 Sn at 2.38 Å. S3 has 3 Cu at 2.30 Å and 1 Sn at 2.39 Å. The shortest Cu–Sn distance is 3.68 Å, Cu–Cu 3.79 Å and Sn–Sn 3.95 Å.", "Formation energy: −0.454 eV per atom, from fcc Cu (space group Fm-3m), grey Sn (space group Fd-3m) and orthorhombic S₈ (space group Fddd).", "Magnetism: no moments. No lower state with moments came from a search in r²SCAN, or from a start with high spins in r²SCANh.", "r²SCAN had relaxed the crystal to 19.98 Å³ per atom.", "Band gap (r²SCANh): 0.55 eV, direct, at Γ. On this structure r²SCAN has no gap."]}, "run_times": {"this_calculation": ["r²SCAN single point, 4 runs (12 atoms): from 11 s (63 k-points) to 20 s (192 k-points) on 4 vCPUs (AMD EPYC), summing to 59 s.", "r²SCAN single point, 4 runs (12 atoms): from 12 s to 19 s (both of those: 135 k-points, spin-polarised, light settings) on 16 vCPUs, summing to 61 s.", "r²SCAN relaxation (12 atoms, 84 k-points, 4 steps): 8 s on 16 vCPUs (AMD EPYC).", "r²SCANh single point, 3 runs (12 atoms): from 58 s (4×4×4 k-mesh) to 80 s (63 k-points) on 16 vCPUs, summing to 3.3 min.", "r²SCANh single point, 3 runs (12 atoms): from 53 s (4×4×4 k-mesh) to 3.6 min (63 k-points, spin-polarised) on 16 vCPUs (AMD EPYC), summing to 6.2 min.", "PBEsol+U single point (12 atoms, 18 k-points, spin-polarised): 7 s on 4 vCPUs (AMD EPYC).", "r²SCANh relaxation (12 atoms, 63 k-points, 5 steps): 2.7 min on 16 vCPUs (Intel Xeon).", "r²SCAN single point with band energies, 3 runs (12 atoms, 192 k-points): from 20 s (bands at 15 k-points) to 29 s (bands at 283 k-points) on 16 vCPUs, summing to 73 s.", "r²SCANh single point with band energies, 2 runs (12 atoms, 4×4×4 k-mesh): 37 s (bands at 3 k-points) and 37 s (bands at 5 k-points) on 16 vCPUs (AMD EPYC).", "Together these used 4.3 vCPU-hours."]}}